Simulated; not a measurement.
{"step": "Al(N(CH3)2)2(EtCp)* → Al(N(CH3)2)(EtCp)* + N(CH3)2*", "abbreviations": {"EtCp": "ethylcyclopentadienyl, C7H9"}, "face": "RuAl(100)", "about": "Part of a network of reactions for the thermal atomic layer deposition of RuAl on itself. The slab was cut from the crystal at rev-vdW-DF2's lattice (a = 2.993 Å), and is 8.8 Å thick, with its lowest 57% of atoms held and Al outermost. In rev-vdW-DF2 it had the lowest surface energy of 8 endings of 5 low-index faces that aren't polar, each in its smallest cell, at chemical potentials midway between those of the film's equilibria with its two neighbouring solids. In rev-vdW-DF2's tests of this slab with Cl, CO and an adatom, a finer k-mesh than the energies' moved an energy of adsorption by up to 0.02 eV (0.9%), a wider cell (where the site was the same) by 0.02 eV (0.9%), and more held layers by 0.02 eV (1.2%), where the percentages are of those energies' mean size.", "method": "Plane-wave PAW DFT in our DFT code. rev-vdW-DF2 made the structures and vibrations, from starts that learned potentials proposed, and r²SCAN+rVV10, optB88-vdW and RPBE are single points on those structures. optB88-vdW is close kin to rev-vdW-DF2, so their agreement shows little, and RPBE has no dispersion, so it binds large fragments too weakly. A star marks what is adsorbed. Each fragment is alone in its cell on a clean face, where a film that grows is crowded and rough. Energies are electronic, with no zero-point energy unless they say so. The slab is Al72Ru54, with its lowest 72 atoms held, in a cell of 1.61 nm² by 27.5 Å, with a dipole correction. Its k-mesh is 2×2 shifted for structures and 3×3 for energies, which are extrapolated from a Gaussian smearing of 0.2 eV. Each energy had a search for lower electronic states. rev-vdW-DF2's also tested for a magnet, and the other methods have spin only where it found one. Wavenumbers are with the slab held still, so by the reduced mass the stretch of a bond to one of its atoms is too low, by up to about half where that atom is much the lighter. Reactants and products are each at their lowest found, and apart, from runs that aren't among those timed here. Free molecules and solids were relaxed in rev-vdW-DF2 too, in cells and meshes of their own, and each method has one cutoff for them and the slab. Atoms count as bonded within 1.22 times the sum of their covalent radii plus 0.1 Å, and hollows of different stacking aren't told apart.", "search": "The learned potential PET-MAD began 18 scans and 40 guesses with the bonds half made, and refined the lowest, which it also tried at 24 other places. Another learned potential climbed from 32 copies of the lowest tops. DFT tried 3 of the lowest paths, and a lower one may exist. Moves between sites and conformers are taken to be faster than the step. One calculator jumped between all these structures, which is the likely cause of any warning on its trajectory's energy.", "known_errors": ["Against 15 barriers of small molecules on Ru, Rh, Ir and NiAl, derived from measurements (three are those of functionals that match molecular beams, one of them RPBE), the mean absolute error was 0.41 eV (46% of the mean size) in rev-vdW-DF2, 0.50 (55%) in r²SCAN+rVV10, 0.35 (39%) in optB88-vdW and 0.16 (18%) in RPBE. On average rev-vdW-DF2 put the 7 from the gas 0.56 eV (77%) too low, the 5 splittings on the surface 0.29 eV (31%) too low and the 3 recombinations 0.28 eV (22%) too high. In rev-vdW-DF2, 29 differences between them of over 0.2 eV (0.87 on average) were 58% off, and 86% had the right sign. So rev-vdW-DF2 missed our pass mark (0.2 eV and 25%, with differences under 50% off and 85% right in sign). RPBE met it. Trends between faces are barely tested. No measured case had a halogen, a precursor or a large ligand, or was on Mo or a silicide.", "In all 26 whole reactions that were checked against tabulated enthalpies (of metal halides, carbonyls and RuO₄), all four methods put the way from the gaseous precursor to the film too far uphill, by a mean 1.6 to 1.9 eV a molecule (47% to 57% of the mean size). Their spread doesn't show this error, and how it's shared among the steps is unknown.", "A random 162 steps were searched again on PET-MAD alone, about three times as hard and from another seed. In rev-vdW-DF2 its top was over 0.1 eV lower (about 14% of a typical barrier) in 24, and that much higher in 11. Only 10 of the lower ones were converged saddles that lead to the products, and those were at most 0.5 eV lower.", "As a test of the program alone, VASP made r²SCAN+rVV10 single points on the same structures for 1099 steps of smaller fragments without spin. Its barriers differed from our DFT code's by a mean 0.004 eV (0.6% of their mean size), and by at most 0.03."], "outcome": "The top is a saddle that was converged on DFT's forces, with a negative curvature along its mode. DFT relaxations from its two sides gave the structures before and after it. Those could stop at 0.05 eV/Å, so either may be a shelf and no true minimum.", "top_above_the_reactants_eV": {"rev-vdW-DF2": 0.91, "r²SCAN+rVV10": 1.0, "optB88-vdW": 0.88, "RPBE": 0.68, "range": "0.32 eV, 37% of their mean size (0.12 eV without RPBE)"}, "top_above_the_free_molecule_eV": {"rev-vdW-DF2": -2.38, "r²SCAN+rVV10": -2.27, "optB88-vdW": -2.49, "RPBE": -0.28, "range": "2.21 eV, 119% of their mean size (0.22 eV without RPBE)", "signs": "agree"}, "reaction_energy_eV": {"rev-vdW-DF2": 0.6, "r²SCAN+rVV10": 0.64, "optB88-vdW": 0.6, "RPBE": 0.08, "range": "0.56 eV, 117% of their mean size (0.04 eV without RPBE)", "signs": "agree"}, "rates": {"about": "By transition-state theory, at kT/h over the highest in free energy of the top and the two sides, with no tunnelling, diffusion or count of equivalent paths. Where two fragments meet, a constant is per site, and is to be multiplied by both coverages. The adsorbate's atoms vibrate harmonically on a rigid slab, with imaginary modes and those under 50 cm⁻¹ raised to that, which understates the entropy of what is loosely bound.", "°C": [200, 300, 400], "forward": {"rev-vdW-DF2_zero_point_change_to_the_top_eV": -0.04, "rev-vdW-DF2_prefactor_over_the_top_at_300_°C_per_s": "2.8e+13", "log10_rate_constant_per_s": {"rev-vdW-DF2": [4.2, 5.8, 7.0], "r²SCAN+rVV10": [3.2, 5.0, 6.3], "optB88-vdW": [4.5, 6.1, 7.2], "RPBE": [6.6, 7.8, 8.7], "range": [3.4, 2.8, 2.4], "range_without_RPBE": [1.3, 1.1, 0.9]}}, "backward": {"rev-vdW-DF2_zero_point_change_to_the_top_eV": -0.06, "rev-vdW-DF2_prefactor_over_the_top_at_300_°C_per_s": "5.8e+11", "log10_rate_constant_per_s": {"rev-vdW-DF2": [9.2, 9.6, 9.9], "r²SCAN+rVV10": [8.6, 9.2, 9.5], "optB88-vdW": [9.5, 9.9, 10.1], "RPBE": [6.0, 7.0, 7.7], "range": [3.5, 2.9, 2.4], "range_without_RPBE": [0.9, 0.7, 0.6]}}, "from_the_gas": {"about": "Of an ideal gas that is trapped at every collision, and then either leaves or takes this step, on 15 sites a nm².", "collisions_per_site_and_s_at_10_Pa": [5600.0, 5100.0, 4700.0], "log10_chance_per_collision": {"rev-vdW-DF2": [0.0, 0.0, 0.0], "r²SCAN+rVV10": [0.0, 0.0, 0.0], "optB88-vdW": [0.0, 0.0, 0.0], "RPBE": [-5.4, -6.0, -6.3], "range": [5.4, 6.0, 6.3], "range_without_RPBE": [0.0, 0.0, 0.0]}}}, "in_rev-vdW-DF2": {"apart": {"Al(N(CH3)2)2(EtCp)*": "Al to 3 Al and 1 Ru; C to 1 Al (×3); N to 1 Al (×2)", "Al(N(CH3)2)(EtCp)*": "Al to 4 Al and 1 Ru; N to 1 Al", "N(CH3)2*": "N to 2 Al"}, "along_the_path": {"before": {"eV_against_the_top_on_the_structures_mesh": -0.6, "parting_Al1–N22_Å": 2.03, "bonded": "Al to 4 Al and 1 Ru; C to 1 Al (×2); N to 1 Al (×2)"}, "top": {"eV_against_the_top_on_the_structures_mesh": 0.0, "parting_Al1–N22_Å": 3.19, "bonded": "Al to 4 Al and 1 Ru; C to 1 Al (×2); N to 1 Al (×2)"}, "after": {"eV_against_the_top_on_the_structures_mesh": -0.32, "parting_Al1–N22_Å": 3.82, "bonded": "Al to 4 Al and 1 Ru; C to 1 Al (×2); N to 2 Al; N to 1 Al"}}, "at_the_top": {"bonds_to_the_slab_Å": {"Al1–Ru(s)": [2.53], "Al1–Al(s)": [2.55, 2.71, 2.78, 2.91], "C12–Al(s)": [2.17], "C14–Al(s)": [2.07], "N22–Al(s)": [1.93], "N31–Al(s)": [2.04]}, "own_bonds_Å": {"C2–C6": 1.53, "C6–C9": 1.5, "Al1–C10": 1.99, "C9–C10": 1.49, "Al1–C12": 2.34, "C10–C12": 1.57, "C12–C14": 1.58, "C9–C16": 1.36, "C14–C16": 1.48, "C18–N22": 1.45, "N22–C23": 1.45, "Al1–N31": 1.98, "C27–N31": 1.48, "N31–C32": 1.48}, "bader_charge_e": -1.87, "bader_charges_e": {"Al1": 1.95, "C2": 0.03, "C6": 0.06, "C9": -0.05, "C10": -0.61, "C12": -0.7, "C14": -0.54, "C16": -0.14, "C18": 0.34, "N22": -1.36, "C23": 0.33, "C27": 0.3, "N31": -1.48, "C32": 0.3}, "work_function_eV": {"clean": 3.39, "with_it": 3.26}, "d_band_centre_of_the_bonded_atoms_when_clean_eV": -1.23, "largest_move_of_a_slab_atom_Å": 0.39, "wavenumbers_cm-1": "114i 32 67 96 98 106 115 119 147 150 158 171 178 202 216 221 224 246 251 262 271 283 285 291 301 354 384 416 428 472 481 511 547 574 618 714 758 784 799 845 872 895 902 930 936 958 988 1003 1022 1032 1034 1052 1068 1077 1101 1111 1125 1132 1138 1171 1189 1205 1207 1212 1227 1290 1305 1354 1376 1378 1391 1398 1406 1409 1415 1423 1434 1435 1441 1444 1449 1453 1456 1543 2822 2827 2852 2856 2864 2867 2874 2880 2894 2899 2923 2927 2937 2942 2971 2977 3008 3013 3014 3027 3057", "structure_Å": "Al1 0.00 0.00 1.66; C2 -0.10 3.42 5.00; H3 -0.77 4.21 5.37; H4 -0.62 2.46 5.11; H5 0.80 3.40 5.63; C6 0.28 3.68 3.53; H7 -0.65 3.74 2.93; H8 0.75 4.68 3.45; C9 1.21 2.65 2.97; C10 0.94 1.19 2.95; H11 0.73 0.81 3.97; C12 2.20 0.55 2.25; H13 2.62 -0.28 2.84; C14 3.25 1.72 2.12; H15 4.14 1.54 2.76; C16 2.49 2.91 2.57; H17 2.94 3.91 2.65; C18 -4.10 -0.27 2.81; H19 -5.00 0.33 3.05; H20 -4.43 -1.16 2.26; H21 -3.69 -0.63 3.78; N22 -3.13 0.50 2.06; C23 -2.69 1.63 2.87; H24 -2.03 2.28 2.29; H25 -2.15 1.31 3.78; H26 -3.56 2.24 3.21; C27 -1.33 -2.26 3.00; H28 -1.41 -3.36 3.10; H29 -1.31 -1.82 4.02; H30 -2.23 -1.90 2.48; N31 -0.12 -1.89 2.24; C32 1.04 -2.48 2.93; H33 1.14 -2.07 3.95; H34 0.91 -3.58 3.02; H35 1.96 -2.28 2.37; Ru(s) -0.28 -0.05 -0.86; Al(s) -0.25 -2.29 0.24; Al(s) -0.25 2.20 -0.02; Al(s) 2.07 0.00 0.16; Al(s) -2.56 0.05 0.27; Al(s) 3.94 2.03 0.19"}}, "notes": ["Whatever has over nine atoms other than H is in a wider cell than the rest. Each energy is taken against its own cell's clean slab.", "No barrier was sought between the gas and its adsorbed state."], "doubts": ["Some of these results are doubtful; see the notes after them."], "notes_on_the_results": {"doubts": ["Al(N(CH3)2)2(EtCp)* has a ring that lies on the slab, and holds its Al by only one carbon, so it's well on the way to splitting."]}, "run_times": ["a search for a fragment's poses with the learned potential PET-MAD (161 atoms): 1,819 s on 16 vCPUs (Intel Xeon).", "a search for a step's saddles with the learned potential PET-MAD (161 atoms): 1,825 s on 16 vCPUs (AMD EPYC).", "rev-vdW-DF2 search for a saddle and its ends in our DFT code, with the learned potential PET-MAD choosing the steps (161 atoms): 1,201 s on 16 vCPUs (AMD EPYC).", "rev-vdW-DF2 relaxation of a slab in our DFT code (126 atoms): 84 s on 16 vCPUs (AMD EPYC).", "rev-vdW-DF2 single point on a slab in our DFT code, with a search for lower electronic states, 3 runs (126 to 161 atoms): 52 to 442 s each on 16 vCPUs (AMD EPYC).", "r²SCAN+rVV10 single point on a slab in our DFT code, with a search for lower electronic states, 2 runs (126 to 161 atoms): 216 to 325 s each on 16 vCPUs (AMD EPYC).", "optB88-vdW single point on a slab in our DFT code, with a search for lower electronic states, 2 runs (126 to 161 atoms): 86 to 91 s each on 16 vCPUs (AMD EPYC).", "RPBE single point on a slab in our DFT code, with a search for lower electronic states, 2 runs (126 to 161 atoms): 63 to 81 s each on 16 vCPUs (AMD EPYC).", "searches for saddles and their ends with a learned potential, and not DFT (161 atoms): 15 s on one shared H100.", "rev-vdW-DF2 force constants of an adsorbate by finite differences in our DFT code, 6 runs (161 atoms): 952 to 2,371 s each on 16 vCPUs (AMD EPYC, Intel Xeon)."]}